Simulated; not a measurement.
{"formula": "YNb2Al4", "space_group": "I4/mmm", "property": "relaxed structure and formation energy", "method": {"name": "r²SCAN", "program": "dft", "known_error": "On alloys and other crystals with few anions or none in our tests, it missed measured formation enthalpies by 0.05 eV per atom and volumes by 1.5% on average. Its competing phases and elements may have used any of our builds. Put on one zero, their energies agreed within 0.13 meV per atom in nine of ten, but about one magnetic run in fifty ended in another state."}, "notes": ["A learned potential took the relaxation's first steps, and DFT finished it. No distortion of lower symmetry was looked for, except any that an order of spins or orbitals brings, so the crystal may be unstable against one.", "The hull is built from a list of measured and predicted phases of these elements, in the same method. Most of those were relaxed by a learned potential and then loosely by DFT, which in a few left the potential's cell as it was.", "In our tests the cohesive energies of 22 transition metals missed by 0.4 eV per atom on average, and a compound carries its elements' errors in proportion.", "The states at the Fermi level are averaged over about 0.1 eV.", "The formation energy is relative to hcp Y (ferromagnetic in r²SCAN, unlike the real metal; the moments lower that metal by about 40 meV per Y atom), bcc Nb and fcc Al.", "Our list of phases has no other structure of this formula, so none was compared."], "structure": {"cell": {"a": 6.885, "c": 5.473}, "sites": [["Y", "2a", 0, 0, 0], ["Nb", "4d", 0, 0.5, 0.25], ["Al", "8h", 0.3061, 0.3061, 0]], "relaxed_in": "r²SCAN", "before_relaxation": {"source": "a calculated one, made by putting other elements into a structure from the Materials Project or the Crystallography Open Database and relaxing it with the learned potential PET-OMat", "space_group": "I4/mmm", "cell": {"a": 6.959, "c": 5.393}, "sites": [["Y", "2a", 0, 0, 0], ["Nb", "4d", 0, 0.5, 0.25], ["Al", "8h", 0.3045, 0.3045, 0]]}}, "values": {"formation_energy_eV_per_atom": -0.478, "energy_above_hull_meV_per_atom": 0, "cohesive_energy_eV_per_atom": 4.96, "band_gap_eV": 0.0, "states_at_fermi_level_per_eV_per_atom": 0.44, "unenhanced_sommerfeld_coefficient_mJ_per_K2_per_mol_of_atoms": 1.03, "density_g_per_cm3": 4.9, "volume_Å3_per_atom": 18.53, "magnetic_order": "none", "dimensions_of_bonding": 3, "is_polar": false, "nearest_neighbours_Å": {"Al–Al": 2.67, "Nb–Nb": 2.74, "Y–Al": 2.98}, "neighbours": {"Y": "12 Al (4 at 2.98 and 8 at 3.32 Å)", "Nb": "2 Nb at 2.74 Å and 8 Al at 2.85 Å", "Al": "4 Al (2 at 2.67 and 2 at 2.95 Å), 4 Nb at 2.85 Å and 3 Y (1 at 2.98 and 2 at 3.32 Å)"}, "shortest_distances_of_other_pairs_Å": {"Y–Nb": 3.7}, "lowest_mixture_of_other_formulas": [{"formula": "YAl2", "space_group": "Fd-3m", "share_of_atoms": 0.429, "formation_energy_eV_per_atom": -0.581, "structure_is_from": "the Materials Project"}, {"formula": "Nb2Al", "space_group": "P4_2/mnm", "share_of_atoms": 0.343, "formation_energy_eV_per_atom": -0.349, "structure_is_from": "the Materials Project"}, {"formula": "NbAl3", "space_group": "I4/mmm", "share_of_atoms": 0.229, "formation_energy_eV_per_atom": -0.481, "structure_is_from": "the Materials Project"}], "energy_above_that_mixture_meV_per_atom": 0}, "notes_on_the_results": {"notes": ["The relaxed crystal is itself among the listed phases, one from Alexandria.", "No lower state came from starting with parallel or opposed spins."]}, "run_times": {"relaxation_and_ground_state": ["The learned potential PET-MAD, first guess at the structure, which DFT may not use (7 atoms): 14 s on 4 vCPUs (Intel Xeon).", "r²SCAN single point, 10 runs: from 7 s (7 atoms, 96 k-points, spin-polarised) to 21 s (14 atoms, 128 k-points, spin-polarised, light settings) on 4 vCPUs (AMD EPYC), summing to 1.9 min.", "r²SCAN single point (14 atoms, 128 k-points, spin-polarised, light settings): 9 s on 16 vCPUs (AMD EPYC).", "r²SCAN relaxation (7 atoms, 7×7×7 k-mesh, 5 steps): 10 s on 4 vCPUs (AMD EPYC).", "r²SCAN single point with band energies (7 atoms, 7×7×7 k-mesh, bands at 150 k-points): 10 s on 4 vCPUs (AMD EPYC).", "Together these used 12 vCPU-minutes."]}}